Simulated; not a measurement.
{"formula": "Mg2Au2Bi", "space_group": "P4/mbm", "property": "optical response and colour of a metal", "method": {"name": "r²SCAN", "program": "dft", "known_error": "In our tests on 21 metals, its reflectance near 633 nm missed the measured one by 4 percentage points in the median, but by 19 to 28 in copper, TiN and AuAl₂, and in an earlier test by 38 in VN."}, "notes": ["The spectrum is that of independent particles, without local fields or spin–orbit coupling. The free electrons' damping isn't calculated, but taken as 0.1 eV. The transitions between bands are smeared by 0.1 eV, and their lifetimes, which would smooth peaks and dips, are left out.", "A reflectance is a flat surface's at normal incidence, and the colour is that of its mirror reflection in daylight. They and ε are means over polarisations. The film is free-standing and has that mean ε, and the sunlight is AM1.5G. The sphere is far smaller than the wavelength, and a value for a range is a mean over photon energy.", "r²SCAN puts the filled d bands of Au too high, so any transitions from them begin too low, in a true metal by some tenths of an eV.", "The lowest plasmon is taken as the first energy at which ε₁ rises through zero with an ε₂ under 2, or under 5 if that zero is sharp. The strongest peak of energy loss can lie far higher. Over 8 eV ε₁ often grazes zero, so the plasmon can be many eV wide, and another zero could have counted. Its energy hasn't been tested against measurement."], "structure": {"cell": {"a": 7.868, "c": 3.332}, "sites": [["Mg", "4g", 0.1604, 0.6604, 0], ["Au", "4h", 0.3696, 0.8696, 0.5], ["Bi", "2b", 0, 0, 0.5]], "relaxed_in": "r²SCAN", "starting_structure": "a calculated one from the Alexandria database"}, "values": {"unscreened_plasma_energy_of_free_electrons_eV": 7.1, "least_unscreened_plasma_energy_over_polarisations_eV": 6.29, "polarisation_of_plasmon_and_onset": "along c", "lowest_plasmon_eV": 10.68, "interband_onset_eV": null, "reflectance_percent": {"450 nm": 74, "550 nm": 75, "633 nm": 72, "650 nm": 71}, "permittivity_at_633_nm": {"ε1": -9.5, "ε2": 31}, "interband_ε2": {"0.5 eV": 76, "0.75 eV": 53, "1 eV": 26, "1.25 eV": 16, "1.5 eV": 15, "2 eV": 31, "3 eV": 9.8, "5 eV": 4.4}, "plasmonic_quality_−ε1/ε2_at_633_nm": 0.3, "colour_CIELAB": {"L*": 89, "a*": 0, "b*": 0, "C*": 0}, "sunlight_absorbed_by_an_opaque_piece_percent": 24, "daylight_through_a_10_nm_film_percent": 15, "width_of_hyperbolic_range_eV": 0.0, "absorption_of_a_small_sphere_in_water_um2_per_um3": {"400 to 700 nm": 11, "700 to 1350 nm": 3.5}, "mean_interband_ε2_from_800_to_2500_nm": 34}, "ground_state": {"method": "r²SCAN", "program": "dft", "energy_above_hull_meV_per_atom": 88, "magnetic_order": "none"}, "notes_on_the_results": {"notes": ["The free electrons' plasma energy is 7.10 eV (6.3 across c and 8.5 along c). The plasmon is given for light polarised along c, where the crystal conducts best. With the transitions between bands, the lowest plasmon lies at 10.68 eV, where that polarisation's ε₁ rises through zero and ε₂, with the free electrons' part, is 1.4.", "Up to 8 eV, the mean ε₂ of the transitions between bands has local peaks of 31 at 2.0 eV and 4.9 at 4.6 eV. For light polarised along c, the ε₂ of the transitions between bands is already over 1 at 0.3 eV, the lowest energy that is looked at, so no onset is given. A clear window, in which it stays under 1 just above the plasmon, is looked for only where the plasmon lies under 5 eV.", "At 633 nm, by axis, ε is −4.7 + 43i across c and −19 + 9.2i along c. Depending on the polarisation, it reflects 67% across c and 83% along c, a contrast of 16 points.", "Between 0.5 and 5 eV, a small sphere of it in water absorbs with its most prominent peak at 3.82 eV, where its cross-section for each volume is 94 μm² per μm³ and ε is −3.5 + 2.0i for the polarisation that absorbs most. By 5 eV that cross-section has risen further, to 117. The sphere's plasmon needs ε₁ near −3.5 and a small ε₂.", "From 1.49 eV to 1.82 eV, ε₁ is negative for one polarisation and positive for another. But to count as hyperbolic it has to be larger in size than ε₂ in both, and no such range is 0.05 eV wide. Within that stretch it comes nearest at 1.57 eV, where ε is 5.3 + 25i across c and −33 + 12i along c."]}, "run_times": {"this_property": ["r²SCAN single point with independent-particle optics (10 atoms, 288 k-points, 144-point k-mesh for the optics, 136 bands, k·p interpolation between the k-points): 98 s on 4 vCPUs (AMD EPYC)."]}}